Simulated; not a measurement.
{"formula": "Na2ScCl5", "space_group": "Cmcm", "property": "band gap", "method": {"name": "HSE06, without phonons or spin–orbit coupling, but for the values that name the coupling", "program": "dft"}, "notes": ["Coordinates of k are in the reciprocal axes of the conventional cell."], "structure": {"cell": {"a": 5.144, "b": 13.207, "c": 12.835}, "sites": [["Na", "8f", 0, 0.1506, 0.0639], ["Sc", "4c", 0, 0.8185, 0.25], ["Cl", "4c", 0, 0.2933, 0.25], ["Cl", "8f", 0, 0.0499, 0.6207], ["Cl", "8f", 0, 0.3079, 0.6031]], "relaxed_in": "r²SCAN+rVV10", "starting_structure": "a calculated one from the Alexandria database"}, "values": {"band_gap_eV": 5.09, "gap_type": "indirect", "valence_top_at": "Γ", "conduction_bottom_at": "zone-boundary point k = (0, 1, 0)", "least_direct_gap_eV": 5.18, "least_direct_gap_at": "Γ", "band_gap_with_spin_orbit_eV": 5.08}, "ground_state": {"method": "r²SCAN+rVV10", "program": "dft", "energy_above_hull_meV_per_atom": 59, "band_gap_eV": 3.96, "magnetic_order": "none"}, "notes_on_the_results": {"notes": ["The gap with spin–orbit coupling is HSE06's, less the 0.01 eV that the coupling takes from the gap in r²SCAN on this structure."], "on_the_method": {"known_error": "In our tests on ten ionic halides to which it gave 4 to 6 eV, HSE06 was 1.1 to 2.6 eV narrower than the measured band gap."}}, "run_times": {"this_property": ["HSE06 single point with band energies (16 atoms, 12 k-points, bands at 3 k-points): 21 s on 16 vCPUs (Intel Xeon).", "r²SCAN single point, 2 runs (16 atoms): 16 s (24 k-points) and 24 s (80 k-points) on 4 vCPUs (Intel Xeon).", "r²SCAN single point with band energies (16 atoms, 24 k-points, bands at 49 k-points): 12 s on 16 vCPUs (Intel Xeon).", "r²SCAN single point with band energies (16 atoms, 24 k-points, bands at 8 k-points): 17 s on 4 vCPUs (Intel Xeon).", "r²SCAN+SOC single point with band energies (16 atoms, 24 k-points, with a search for the band edges over many further k-points): 23 s on 16 vCPUs (Intel Xeon).", "Together these used 19 vCPU-minutes.", "Of these, the runs added for a study of the band edges with spin–orbit coupling (methods run: r²SCAN, r²SCAN+SOC) used 13 vCPU-minutes.", "A calculation may also rest on runs that weren't added for it."]}}